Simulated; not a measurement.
{"formula": "MgS2O7", "space_group": "P-1", "property": "point defect", "of": {"defect": "interstitial O"}, "method": {"name": "HSE06 supercell at one k-point, with the atoms held where r²SCAN left them after a search in PBEsol, and corrected for its size", "program": "VASP 6.6.1, with our DFT code for the band gap and the permittivities, and pydefect 0.10.1 for the correction", "known_error": "This sort of defect wasn't checked systematically, but donors' levels deeper than 0.1 eV were 0.3 eV from measured ones on average, and anion vacancies' 0.5 eV; it binds localised holes less deeply than our study in r²SCAN, by up to 2 eV in the widest gaps."}, "notes": ["Charges from +2 to −2 were calculated, in a supercell of 60 atoms whose images lie 9.6 Å apart. There, at one mean-value k-point, away from Γ, VASP relaxed 16 defect structures with PBEsol, and then, with r²SCAN, the best at each charge that the defect held. A relaxation stops, often at its first step in the second functional, once it is predicted to gain under 4 meV more in the first or 8 meV in the second, and that gain is counted. One that runs out of steps may have up to 50 meV left. The size correction (after Kumagai and Oba) uses a static permittivity of 3.8 to 5.1 by axis.", "Each charge's spin was chosen at a k-point that splits degenerate levels, and in PBEsol unless another came close there, so a higher one may be the true one. Only its likeliest places were calculated, so a lower one may have been missed. Only the nearest neighbours are listed, so longer bonds may be left out.", "The remaining notes are on the crystal's structure and ground state.", "The gap in r²SCAN is typically 20 to 30% too narrow, by our tests."], "caution": "Some of these results are doubtful; see the notes after them.", "values": {"host_band_gap_eV": 7.86, "stable_charges": null, "transition_levels": [{"charges": "+1/-1", "above_valence_band_eV": null, "below_conduction_band_eV": null}, {"charges": "-1/-2", "above_valence_band_eV": 3.18, "below_conduction_band_eV": 4.69}]}, "structure": {"cell": {"a": 4.912, "b": 6.978, "c": 8.241, "alpha": 92.39, "beta": 94.72, "gamma": 105.92}, "sites": [["Mg", "1a", 0, 0, 0], ["Mg", "1h", 0.5, 0.5, 0.5], ["S", "2i", 0.0032, 0.6427, 0.2661], ["S", "2i", 0.3689, 0.7506, 0.811], ["O", "2i", 0.0885, 0.8072, 0.1643], ["O", "2i", 0.1597, 0.3208, 0.6034], ["O", "2i", 0.159, 0.8596, 0.8199], ["O", "2i", 0.2175, 0.5245, 0.8624], ["O", "2i", 0.2308, 0.5571, 0.3155], ["O", "2i", 0.3969, 0.1894, 0.0633], ["O", "2i", 0.4464, 0.7294, 0.6469]], "relaxed_in": "r²SCAN", "starting_structure": "a calculated one from the Materials Project"}, "ground_state": {"method": "r²SCAN", "program": "our DFT code", "energy_above_hull_meV_per_atom": 0, "magnetic_order": "none"}, "notes_on_the_results": {"notes": ["VASP then ran HSE06 on four of the defect's structures and on the perfect cell, with the atoms held. Those are the states that were stable in r²SCAN or might become so, and the hybrid hasn't tested any other charge. The valence-band top is the perfect cell's highest level, moved by r²SCAN's step from its k-point to the true top, and the gap of 7.9 eV is HSE06's by our DFT code.", "The study in r²SCAN has these doubts. The closed shell at a charge of 0 came out unstable beside a stable open one, from whose structure it wasn't started. So a lower form or spin of it may have been missed, and its energy and levels aren't settled. By this method a hole also traps itself in the perfect crystal, by 1.07 eV, so no more than the rest of its depth binds it to the defect. The hybrid ran only on its structures, so a level beside a charge of 0 isn't settled here either.", "As the Fermi level rises through the gap, the defect's charge seems to go from +1 to −1, then −2. (+1/−1) isn't settled, and came out 2.06 eV above the valence-band top and 5.80 eV below the conduction-band bottom. It takes more than one electron at once (negative U), and there the charge 0 lies 0.41 eV higher. (−1/−2) lies 3.18 eV above the valence-band top and 4.69 eV below the conduction-band bottom.", "Counting from the valence-band top, the study from r²SCAN's energies, in the same gap, has (+1/−1) unsettled at 1.40 eV; (−1/−2) at 4.50 eV. That study's energy at a charge of −1 isn't plain r²SCAN's, whose self-interaction tends to spread a carrier. The trapped hole's energy is taken from its orbital, as calculated in the same structure without that carrier. Not all of that study's levels are settled.", "At a charge of −2, it has 1 S at 1.44 Å, and one S atom has moved 1.1 Å towards it. At a charge of −1, with one unpaired electron and 89% of the atoms' spin on two O, it has 1 S at 1.49 Å, and one S atom has moved 0.8 Å towards it. At a charge of +1, with one unpaired electron and 78% of the atoms' spin on one O, it has 1 O at 1.33 Å.", "At a charge of 0, HSE06 leaves a force of 1.2 eV/Å, net of any in the perfect cell, on an atom of a localised state that misses being stable by 0.41 eV, so that state might gain up to some tenths of an eV by relaxing. With self-interaction taken out, the study in r²SCAN traps a hole 4.50 eV from the valence-band top, at a charge of −1. Methods can differ by half an eV or more on such a carrier, even on one structure.", "In the study in r²SCAN, the last electron at a charge of −2 is bound hardly more deeply, if at all, than one that traps itself in the perfect crystal, which gains 3.31 eV with its self-interaction avoided. So it may belong or pass to the host, and that charge may not be stable. HSE06 often makes so wide a gap too narrow, by a few tenths of an eV or, in the widest, by over 2 eV, so levels may lie further from one edge or both than is given, and one just inside the true gap may be missed."]}, "run_times": {"this_property": ["Our DFT code, r²SCAN single point (20 atoms, 40 k-points): 12 s on 4 vCPUs (Intel Xeon 6975P-C).", "Our DFT code, HSE06 single point (20 atoms, 24 k-points): 55 s on 16 vCPUs (Intel Xeon).", "Our DFT code, r²SCAN single point with band energies (20 atoms, 72 k-points, bands at 4 k-points): 14 s on 4 vCPUs (AMD EPYC 9R45).", "Our DFT code, r²SCAN DFPT Γ-point phonons, permittivity and Born charges with their ground state (20 atoms, 40 k-points, further k-points of its own for the field's response): 4 s on one H100 GPU.", "pydefect, finite-size charge corrections, 25 runs: 2 to 4 s each on 4 vCPUs, summing to 58 s.", "Its runs, timed or not, include those on the perfect crystal, and the semilocal search for the defect's structures."]}}